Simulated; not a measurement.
{"formula": "CaMg2Bi2", "space_group": "P-3m1", "property": "band gap", "method": {"name": "HSE06, without phonons or spin–orbit coupling, but for the values that name the coupling", "program": "dft", "known_error": "In our tests on 56 compounds of Tl, Pb or Bi, HSE06 without spin–orbit coupling missed the measured gap by 0.5 eV on average, and was usually too wide."}, "notes": ["The change that spin–orbit coupling makes to the gap is from HSE06 made self-consistent with it.", "The gap with the coupling is the one to compare with measurement.", "In our tests on 16 gaps under 4 eV, HSE06 with the coupling was 0.2 eV narrower than measured on average, and it can be 1 eV narrower in an ionic crystal.", "The remaining notes are on the crystal's structure and ground state.", "The ground state's two gaps alone don't show whether spin–orbit coupling has inverted the bands."], "caution": "Some of these results are doubtful; see the notes after them.", "values": {"band_gap_eV": 1.12, "gap_type": "direct", "valence_top_at": "Γ", "conduction_bottom_at": "Γ", "least_direct_gap_eV": 1.12, "band_gap_with_spin_orbit_eV": 0.51, "least_direct_gap_with_spin_orbit_eV": 0.51}, "structure": {"cell": {"a": 4.735, "c": 7.652}, "sites": [["Ca", "1a", 0, 0, 0], ["Mg", "2d", "1/3", "2/3", 0.3715], ["Bi", "2d", "1/3", "2/3", 0.7591]], "relaxed_in": "r²SCAN+rVV10", "starting_structure": "a measured one from the Crystallography Open Database"}, "ground_state": {"method": "r²SCAN+rVV10", "program": "dft", "energy_above_hull_meV_per_atom": 0, "band_gap_eV": 1.05, "band_gap_with_spin_orbit_eV": 0.47, "magnetic_order": "none"}, "notes_on_the_results": {"notes": ["In so narrow a gap the coupling may have inverted the bands, which this calculation doesn't check."]}, "run_times": {"this_property": ["HSE06 single point (5 atoms, 144 k-points): 30 s on 16 vCPUs (AMD EPYC).", "HSE06+SOC single point (5 atoms, 144 k-points): 3.4 min on 16 vCPUs (AMD EPYC).", "Together these used 62 vCPU-minutes."]}}